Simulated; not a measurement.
{"formula": "Li2MnCl5", "space_group": "Cm", "property": "Bader charges", "method": {"name": "r²SCAN+U (U = 1.7 eV on Mn), with Bader's analysis of the density", "program": "our DFT code", "known_error": "In our tests on over 100 crystals, our DFT code's and VASP's mean charges of an element differed by 0.01 e in the median, and by about 0.3 e at most, in perchlorates, where our DFT code's match a calculation with all the electrons."}, "notes": ["Sites are numbered by element in the order of the structure's list, and are given only where an element's atoms differ by 0.05 e or more.", "A Bader charge is not an oxidation state: in a salt it's usually smaller, and in an alloy it also counts how the atoms share the space.", "Our own script averages the atoms' charges, and gives any maximum of the density on a bond between two like atoms of a non-metal or metalloid to those atoms.", "The remaining notes are on the crystal's structure and ground state.", "In our tests on five chlorides and bromides, the gap in r²SCAN with a U was up to 1.5 eV too narrow.", "r²SCAN+U can choose the wrong magnetic order, or give one to a crystal that really has none."], "structure": {"cell": {"a": 9.877, "b": 8.153, "c": 5.766, "beta": 126.32}, "sites": [["Li", "4b", 0, 0.211, 0], ["Mn", "2a", 0.2028, 0, 0.811], ["Cl", "2a", 0.1703, 0, 0.3502], ["Cl", "2a", 0.4914, 0, 0.1092], ["Cl", "2a", 0.9226, 0, 0.6204], ["Cl", "4b", 0.2083, 0.2776, 0.8702]], "relaxed_in": "r²SCAN+U (U = 1.7 eV on Mn)", "starting_structure": "a calculated one from the Alexandria database"}, "values": {"mean_charges_e": {"Li": 0.91, "Mn": 1.58, "Cl": -0.68}, "charges_of_unlike_sites_e": {"Cl1": -0.81, "Cl2": -0.66, "Cl3": -0.65, "Cl4": -0.65}, "mean_basin_volumes_Å3": {"Li": 3.8, "Mn": 10.2, "Cl": 33.3}}, "ground_state": {"method": "r²SCAN+U", "program": "our DFT code", "energy_above_hull_meV_per_atom": 37, "magnetic_order": "antiferromagnetic"}, "run_times": {"this_property": ["Our DFT code, r²SCAN+U single point with Bader charges (16 atoms, 128 k-points, spin-polarised): 41 s on 16 vCPUs (Intel Xeon)."]}}